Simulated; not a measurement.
{"material": "amorphous Al₅₀Hf₃₉Sc₁₁ oxynitride with 47% N", "nominal_atomic_percent": {"Al": 21.08, "Hf": 16.44, "N": 27.19, "O": 30.66, "Sc": 4.64}, "how_its_cells_were_made": "The learned potential PET-MAD-S 1.6 cooled 6 melts of about 101 atoms (starting temperature 4200 to 4500 K) at 91 to 98 K/ps, with its pressure corrected to DFT's, to 45% of their starting temperature, and then to 300 K in a few ps. VASP, in r²SCAN+rVV10 without spin, then relaxed each glass's atoms and volume at 0 K. Springs kept the hot anions from pairing. So fast a quench leaves more disorder than a real glass has, and the composition may really crystallise or unmix.", "cell": "Number 3 of 6. One cell's values scatter about the glass's.", "atoms_in_the_cell": {"Al": 21, "Hf": 15, "N": 26, "O": 30, "Sc": 5}, "structure": {"method": "A learned potential's quench, last relaxed in r²SCAN+rVV10 by our DFT code.", "cubic_cell_side_angstrom": 10.59, "positions_angstrom": {"Al": [[7.0, 8.29, 3.19], [9.44, 6.84, 7.58], [2.42, 2.32, 3.57], [8.16, 1.42, 0.13], [0.33, 8.24, 9.71], [1.7, 3.36, 0.33], [9.62, 5.43, 10.41], [2.01, 5.1, 2.88], [4.09, 10.42, 7.77], [1.36, 1.6, 8.38], [8.0, 3.1, 4.38], [5.49, 6.72, 10.5], [10.21, 1.15, 5.23], [1.19, 4.9, 8.26], [4.16, 4.09, 9.04], [3.87, 1.97, 6.28], [0.32, 0.56, 0.11], [2.55, 6.3, 10.37], [9.52, 8.68, 4.84], [8.13, 7.55, 0.43], [6.27, 3.75, 0.02]], "Hf": [[6.02, 10.08, 5.5], [3.93, 7.27, 2.84], [3.2, 7.54, 7.67], [6.26, 1.75, 8.47], [5.22, 2.69, 3.4], [9.0, 10.4, 7.79], [3.96, 10.13, 3.06], [9.42, 5.72, 4.25], [0.87, 8.05, 1.95], [8.07, 0.46, 2.86], [6.91, 5.29, 2.47], [6.33, 7.8, 7.74], [9.16, 3.46, 7.47], [3.0, 10.38, 10.4], [3.67, 4.96, 5.91]], "N": [[5.34, 8.82, 3.77], [8.73, 4.3, 5.7], [6.73, 1.55, 4.06], [9.96, 7.24, 0.36], [2.43, 8.86, 3.24], [6.73, 7.92, 9.79], [4.99, 6.2, 6.94], [3.65, 3.06, 4.77], [7.67, 0.4, 9.26], [4.79, 8.93, 6.96], [2.09, 5.75, 6.83], [2.59, 0.92, 7.17], [10.35, 7.67, 3.55], [2.23, 6.5, 1.58], [9.59, 1.17, 1.25], [2.5, 4.56, 9.71], [1.88, 1.61, 10.26], [9.23, 1.54, 6.72], [5.56, 6.69, 1.75], [1.1, 9.49, 0.35], [7.98, 9.53, 4.22], [1.77, 3.41, 2.23], [9.93, 5.33, 8.54], [5.42, 1.04, 6.83], [3.22, 5.92, 4.1], [8.67, 4.24, 2.95]], "O": [[1.24, 1.36, 4.48], [7.47, 9.29, 6.86], [0.68, 5.14, 4.04], [6.85, 0.83, 1.25], [4.87, 0.21, 9.37], [5.06, 2.73, 9.79], [3.97, 7.15, 9.73], [7.91, 5.68, 0.62], [7.74, 6.51, 7.2], [10.57, 0.52, 8.92], [10.55, 4.04, 0.43], [9.92, 7.16, 5.91], [7.6, 6.71, 3.78], [3.92, 0.28, 4.93], [10.45, 10.0, 5.6], [9.3, 1.84, 3.88], [2.85, 9.39, 8.74], [4.37, 9.61, 1.08], [1.54, 7.09, 9.13], [7.62, 8.84, 1.59], [6.28, 4.27, 4.36], [0.7, 3.17, 7.89], [5.51, 5.1, 9.79], [9.79, 8.46, 8.34], [7.08, 3.48, 7.66], [3.72, 1.52, 2.54], [5.84, 3.69, 1.73], [2.08, 8.41, 6.25], [7.78, 3.02, 10.16], [4.07, 3.47, 7.38]], "Sc": [[1.42, 6.99, 5.06], [2.04, 10.26, 5.55], [6.72, 5.0, 6.38], [6.23, 9.84, 0.06], [10.17, 3.05, 2.21]]}}, "density": {"method": "The volume that VASP's r²SCAN+rVV10 gave after the learned potential's quench.", "known_error": "It was 4% from the measured density (root mean square) in 45 oxide glasses and dense films.", "g_per_cm3": 6.03}, "thermal_conductivity": {"method": "Calculated by the harmonic theory of Allen and Feldman, in r²SCAN+rVV10 without spin, by our plane-wave PAW DFT code. That relaxed the cell's atoms again at its volume, to 0.003 eV/Å, and found its force constants by perturbation theory, at 500 eV and Γ. They were interpolated to 4×4×4 wavevectors, with the long-ranged forces of the Born charges. A mode's diffusivity sums its couplings to the others by the heat flux, and we gave that sum's delta function a Gaussian's standard deviation of 1.4 meV, which is four spacings of the lower half of the modes. The modes have Bose–Einstein statistics, and the structure is frozen at every temperature. Anharmonicity, the long free paths of sound waves, any electrons' heat and a film's interfaces are left out.", "known_error": "It usually reads low, and it failed its check on films. For about 55 bulk oxide glasses at room temperature, it gave a median 0.8 of the measured value, and 0.65 to 1.1 for eight in ten. About a quarter of those were measured as diffusivities, which we multiplied by our own heat capacities. For 19 oxide and nitride films the median was 0.8 too, but that range was 0.5 to 1.6, and it predicted the changes between one laboratory's films no better than assuming none. In–Zn and In–Ga–Zn oxides read 0.45 to 0.75, and no oxide of Hf or Zr could be checked. Other temperatures are nearly unchecked, and the cold values can be much lower still, as Si₃N₄'s was at 100 K.", "at_300_k_w_per_m_k": 0.83, "along_x_y_and_z_at_300_k_w_per_m_k": [0.825, 0.886, 0.78], "by_temperature_w_per_m_k": {"100 K": 0.349, "150 K": 0.516, "200 K": 0.65, "250 K": 0.753, "300 K": 0.83, "400 K": 0.931, "500 K": 0.99, "600 K": 1.03}}, "dielectric_response": {"method": "Perturbation theory in r²SCAN+rVV10 by our DFT code, on a shifted 2×2×2 mesh, with the ions' part from the harmonic modes at Γ. One soft mode can dominate that part in a cell.", "known_error": "These weren't themselves checked against measurements. In 356 oxide cells both constants were a median 2% above those of a method in VASP, whose static constant erred by about 25% against measured oxides. That one was 1.6 to 1.8 times too high for five of nine films with much La or Zr, and only 0.4 to 0.6 of the four highest measured constants, those of Nb₂O₅, SrTa₂O₆, LaLuO₃ and a bismuth borate.", "electronic_dielectric_constant": 4.57, "static_dielectric_constant": 15.4, "mean_born_charges_e": {"Al": 2.78, "Hf": 4.44, "N": -2.78, "O": -2.36, "Sc": 3.6}}, "run_times": ["r²SCAN+rVV10 relaxation, perturbation theory with a field and Allen–Feldman sums in our DFT code (97 atoms): 525 s on 16 vCPUs (AMD EPYC)."]}